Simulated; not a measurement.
{"formula": "Mg5VI12", "space_group": "C2/m", "property": "magnetic ground state among collinear orders", "method": {"name": "r²SCAN+U+rVV10 (U = 1 eV on V)", "program": "dft", "known_error": "On oxides and halides with a U in our tests, it told rightly whether a magnet has a net moment or is an antiferromagnet in 158 of 184, missed measured ordered moments by 0.3 μB on average, and gave an order to 10 of 11 that really have none. Its competing phases and elements may have used any of our builds. Put on one zero, their energies agreed within 0.13 meV per atom in nine of ten, but about one magnetic run in fifty ended in another state."}, "notes": ["The moments are spins alone, and a site's is that within a sphere whose radius is about 0.4 of its atom's shortest bond.", "The values with spin–orbit coupling rest on a further run, with no atom moved and the spins started along c. All the others leave it out.", "In our tests on five chlorides and bromides, the gap in r²SCAN with a U was up to 1.5 eV too narrow.", "The nearest spins form triangles, whose three spins can't all be opposed. So a non-collinear order, which this search leaves out, may be lower."], "caution": "Some of these results are doubtful; see the notes after them.", "values": {"magnetic_order": "antiferromagnetic", "kind_of_order_is_decided_in_this_method": true, "net_moment_μB_per_formula_unit": 0.0, "site_moments_μB": {"V": [2.69, -2.69]}, "with_spin_orbit": {"sizes_of_spin_moments_μB": {"V": 2.69}}, "without_it_on_the_same_k_points": {"sizes_of_spin_moments_μB": {"V": 2.69}}, "list_of_orders": [{"order": "the ground state's order (spins opposed in 2/3 of the V–V pairs at 7.17 Å and all at 13.95 Å)", "energy_meV_per_magnetic_atom": -1.2}, {"order": "spins opposed in 2/3 of the V–V pairs at 7.17 Å and none at 13.95 Å", "energy_meV_per_magnetic_atom": -1.2}, {"order": "spins opposed in none of the V–V pairs at 7.17 Å and all at 13.95 Å", "energy_meV_per_magnetic_atom": 0.0}, {"order": "parallel spins", "energy_meV_per_magnetic_atom": 0}]}, "structure": {"cell": {"a": 7.173, "b": 12.427, "c": 13.947, "beta": 99.86}, "sites": [["Mg", "2a", 0, 0, 0], ["Mg", "4g", 0, 0.3333, 0], ["Mg", "4h", 0, 0.1667, 0.5], ["V", "2d", 0, 0.5, 0.5], ["I", "4i", 0.2117, 0, 0.6199], ["I", "4i", 0.3737, 0, 0.1215], ["I", "8j", 0.2041, 0.3359, 0.6199], ["I", "8j", 0.126, 0.1667, 0.8781]], "relaxed_in": "r²SCAN+U+rVV10 (U = 1 eV on V)", "starting_structure": "a guess, made by putting other elements into another crystal's structure, and relaxing or resizing it with learned potentials"}, "ground_state": {"method": "r²SCAN+U+rVV10", "program": "dft", "energy_above_hull_meV_per_atom": 0}, "notes_on_the_results": {"notes": ["By their coarse meshes of k-points, the list's energies can be several meV off.", "Spins are opposed in 2/3 of the V–V pairs at 7.17 Å. The spins form alternating (1 1 −1) layers, 5.9 Å apart. With its spins parallel, the net moment is 3.00 μB per formula unit, which counts the spin outside the spheres too. The spins lie 7.2 Å or more apart and hardly couple, so they would be paramagnetic at all but the lowest temperatures.", "This is the lowest state found from 11 collinear starts. The list's distances and energies, per V, are from rougher runs with fewer k-points, on the structure relaxed from parallel spins. With the full k-points, and relaxed only where that promised a gain, this state lies 1.2 meV per V below parallel spins. Relaxing this order promised next to no gain, so its structure is the one to which the parallel start relaxed. The list leaves out the state without moments, which lies at +2945."]}}